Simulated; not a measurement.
{"formula": "Ca4N2ClF", "space_group": "R-3m", "property": "orbital make-up of the electronic states", "method": {"name": "r²SCAN, with Löwdin's projections of the states", "program": "our DFT code", "known_error": "In our tests on 61 crystals, our DFT code and VASP agreed within 0.05 eV on a centre and 1 point on a share nine times in ten, but another choice of orbitals often changes a share by 10 to 60% of itself, and typically moves a centre by 0.1 eV, or by 0.3 for an early metal's d and 0.7 for a metal's p."}, "notes": ["Our DFT code projects the states on free atoms' orbitals, made orthogonal by Löwdin's method, and our own script averages over energy, so counts and shares are approximate.", "A shell's centre is the mean energy of the middle 80% of its filled states, over all its element's atoms, and its marks are the means around their 10% and 90% points. Its count includes its share of the bonds, so a formally empty shell has one too.", "What a shell has below the lowest energy that is counted, as in the 2s bands of N, O and F, is left out, so its count can be short.", "Energies are from the valence-band top, and states are counted down to −12 eV. A shell may have gaps between its marks, so its centre is a mean and needn't be a level. Weight in a distant band can pull a mark far out, and the centre too.", "The shares of the highest filled and the lowest empty state are means over any states that are degenerate with them. Those within 0.3 eV can differ, since a flatter band nearby can outweigh that state.", "The rest of the states lies in shells that aren't named, such as most elements' outer s, or in no orbital, as between the atoms. At the lowest empty state it is so large that the named shells are a poor description. Most metals' empty p shells aren't projected on, so their neighbours' counts and shares take in part of that weight.", "The empty d shell of Ca is projected on for the shares, and not for the counts.", "The d shell of Ca is wide enough to take in part of the neighbours' states, so its weight in the filled states can be too high.", "The remaining notes are on the crystal's structure and ground state.", "The gap in r²SCAN is typically 20 to 30% too narrow, by our tests."], "values": {"filled_shells": {"N 2p": {"electrons_per_atom": 4.9, "centre_eV": -0.44, "lower_mark_eV": -1.0, "upper_mark_eV": 0.0}, "Cl 3p": {"electrons_per_atom": 5.8, "centre_eV": -4.73, "lower_mark_eV": -5.5, "upper_mark_eV": -3.8}, "F 2p": {"electrons_per_atom": 5.8, "centre_eV": -6.11, "lower_mark_eV": -6.4, "upper_mark_eV": -6.0}}, "shares_within_0.3_eV_of_the_valence_band_top_percent": {"N 2p": 76, "Ca 3d": 21, "the rest": 3}, "shares_within_0.3_eV_of_the_conduction_band_bottom_percent": {"Ca 3d": 69, "N 2p": 1, "the rest": 29}, "shares_of_the_highest_filled_state_percent": {"N 2p": 78, "Ca 3d": 19, "Cl 3p": 1, "the rest": 2}, "shares_of_the_lowest_empty_state_percent": {"Ca 3d": 9, "N 2p": 1, "the rest": 91}}, "structure": {"cell": {"a": 3.586, "c": 36.79}, "sites": [["Ca", "6c", 0, 0, 0.1237], ["Ca", "6c", 0, 0, 0.3899], ["N", "6c", 0, 0, 0.2432], ["Cl", "3a", 0, 0, 0], ["F", "3b", 0, 0, 0.5]], "relaxed_in": "r²SCAN", "starting_structure": "a calculated one, made by putting other elements into a structure from the Materials Project or the Crystallography Open Database and relaxing it with the learned potential PET-OMat"}, "ground_state": {"method": "r²SCAN", "program": "our DFT code", "energy_above_hull_meV_per_atom": 6, "magnetic_order": "none"}, "run_times": {"this_property": ["Our DFT code, r²SCAN single point with density of states, 2 runs (8 atoms, 8×8×8 k-mesh, 18×18×18 k-mesh for the density of states): 30 to 38 s each on 16 vCPUs (Intel Xeon).", "Of these, the runs added for the analysis of the shells (methods run: r²SCAN) used 10 vCPU-minutes.", "Of these, the runs added for the analysis of the band edges (methods run: r²SCAN) used 8.0 vCPU-minutes.", "A calculation may also rest on runs that weren't added for it."]}}